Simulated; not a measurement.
{"film": "Co", "face": "Co(0001)", "precursor": "Co(acac)3", "co_reactants": ["N2O"], "abbreviations": {"Hacac": "acetylacetone (enol), C5H8O2", "acac": "acetylacetonate, C5H7O2"}, "about": "A calculated cycle of thermal atomic layer deposition (ALD), in growth on one face of the film itself, so it says nothing of nucleation on another material. Its values are calculated, and use a measurement only where they say so. The precursor and the process may never have been tried, and volatility wasn't calculated. * marks an adsorbed species, (g) a gas and (s) a solid. Formulas show which atoms are joined, and no multiple bonds.", "caveat": "In rev-vdW-DF2's tests of this slab with Cl, CO and an adatom, a finer k-mesh than the energies' moved an energy of adsorption by up to 0.02 eV (1.2%), a wider cell (where the site was the same) by 0.01 eV (0.7%), and more held layers by 0.02 eV (0.9%), where the percentages are of those energies' mean size. r²SCAN+rVV10 makes the clean slab a stronger magnet than rev-vdW-DF2 does (1.80 μB an atom against 1.67), and can stand apart on it: counted from CH₄ and H₂, it puts a C atom 0.67 eV higher, against at most 0.13 on the pure metals without spin.", "series": ["Thermal ALD on Co(0001) with N2O, in which the metal's precursor changes", "Thermal ALD on Co(0001) from Co(acac)3, in which the co-reactant changes", "Thermal ALD from Co(acac)3 and N2O, in which the film or its face changes"], "conditions": "Co(acac)3 at 10 Pa for 2 s, then N2O at 100 Pa for 10 s, each followed by 5 s in vacuum.", "method": {"slab": "The slab was cut from the crystal at rev-vdW-DF2's lattice (a = 2.478, c = 4.003 Å), and is 6.0 Å thick, with its lowest 50% of atoms held. It's a magnet in rev-vdW-DF2, with up to 1.7 μB on an atom, and the learned potentials that proposed its structures take no spin.", "dft": "Plane-wave PAW DFT in our DFT code. Each adsorbed fragment and each step was calculated alone on a slab about 11 to 14 Å wide. Learned potentials proposed poses and paths, and rev-vdW-DF2 gave the structures and the adsorbates' harmonic vibrations. r²SCAN+rVV10, optB88-vdW and RPBE are single points on those. optB88-vdW is close kin to rev-vdW-DF2, so their agreement shows little. RPBE has no dispersion, and can leave a molecule unbound on those structures, which acts as a false barrier to its landing, so its kinetics means little for bulky precursors.", "network": "The steps were listed by rule: the loss of each ligand, the scissions of small fragments, chosen transfers of H and of ligands, and the ways to volatile products. A step outside that list may be faster. A metal complex or silane that any of our cycles doses is taken only in the pose in which it lands, even where a step makes it on the face. Some have a form that is lower by 0.2 to about 2 eV, so such a step can be far too slow. A larger ligand breaks down only by the one or two routes that a rough search with the learned potential PET-MAD found easiest, and takes H in one order. That choice matters: for one Ru precursor, adding other cycles' carbon fragments cut the growth 7 to 600 times, and the precursor's own deposition thousands of times.", "rates": "Harmonic transition-state theory, on the adsorbates' own modes less a saddle's lowest, with those under 50 cm⁻¹ raised to that, and ideal gases with their full entropy. There's no tunnelling, and equivalent paths count once. Diffusion and a molecule's landing in its adsorbed state are assumed to have no barrier. An atom joins or leaves a solid, with no barrier, as a bare adatom. On a flat face a lone one usually lies well above the solid, so the last ligand may leave more easily at a real step or island. A metal atom can also do so with one of the face's O, as at a kink, and in a further run with one halogen. Either can give etching, which may or may not be real. Where DFT's layers of a compound film's own elements, or of Al or Zn, gather into islands, atoms also pass straight between those and the solids, which can speed etching as well as growth, though a step's values are a lone adatom's. Other atoms first have to leave theirs.", "simulation": "Our own mean-field rate equations, with 15 sites a nm² and nothing fitted to measurements, ran from the clean face for up to 100 cycles. Residues can go on building up for thousands, so even a growth that isn't marked as still changing may later fall, or stop. By-products never return, one with a metal, Si or B but no C or H leaves no faster than its vapour pressure in that functional allows (where it isn't also a reactant, and the calculated solids and 100 Pa of O2 can make it up; RPBE's is often many powers of ten above the others', and can give false etching), and the face keeps its structure. In a cycle, residues stay on top and block the face, and a solid that their chemical potentials favour is only noted. The precursor was also run by itself, on the steps that all its cycles on this face share, and once more with its metal's carbides, nitrides, oxides and phosphides free to grow and one atomic layer of the film within reach. Any carbon of its own can also become graphite, with no barrier, in a third such run, and in no other. In those three its own O, and its N except on a nitride, are crowded as its other fragments are. No other solid has a surface of its own, so the model can miss the growth of an oxide that ends a real window. The cycles ended sooner only where they repeated exactly, or were very slow to integrate. Any others are marked as still changing if their deposit varied by over 5% plus 0.005 atoms a nm² in the last 30, unless they swing. A swing's mean can depend on the time steps. Bare foreign adatoms that are under 1e-20 a site name no solid, unless the face also holds islands of them, or bare carbon chains.", "crowding": "A fragment's binding weakens as in DFT's layers of it, or of one with the same two or more atoms other than H, and steeply beyond the densest, which a small cell can make too sharp for a large ligand. Any other, and NH3, is raised by the layer's spreading pressure times its van der Waals footprint, and if it's volatile by at most its binding. Any attraction in DFT's layers is left out, unless single atoms gather into islands. A gas with a calculated vapour pressure counts as volatile above 1e-4 Pa, a sharp switch that can itself start or stop the growth. Only this cycle's own layers lend their curves, so another cycle on this face may crowd the same fragment differently. A molecule that may lie on top of the layer takes almost no room, so one that evaporates slowly can pile up past a layer. A metal complex's saddle is raised as its reactants are, and any other by the mean of its two sides. There are no hydrogen bonds between unlike species, so NH3 and H2O are hindered too much. In 5678 of our rev-vdW-DF2 calculations of a fragment or a saddle in a layer of another, made after this rule was chosen, the mean rise was 0.52 eV, and 0.80 eV by this rule, whose mean error was 0.50 eV (77% of the rises' mean size). 40% of those layers were of O, CO, Cl or F, and 75% on pure metals. A full layer can jam, since a step's products need their whole size in it, which can give a false lack of growth. Growth can be very sensitive to those sizes: making one residue 7% smaller cut one cycle's a hundredfold, and giving fragments that differ only in H their own sizes, in place of one, moved some onsets by over 200 K, in several functionals alike. The model also assumes that H crowds only H, that bare metal atoms crowd only each other, that a co-reactant's own O, N, halogen, Si, B, Al or Zn species crowd only each other (but for O beside a halide or oxide precursor), and that all the rest crowd each other. In DFT's layers those groups do crowd each other. The assumption stands in for a real layer's defects and for reactions on top of it, so the groups' amounts can add up to more than a real face holds. One further run has a single group. Where a layer was calculated in two cells, and its lone fragment binds more strongly in the wider one than in the narrower, that gain is left out, as is any smaller repulsion."}, "checks_against_measurements": ["This model missed our pass mark against published processes (70% of each outcome right, and temperatures within 50 K, better than guessing their median and 75% in order). So did an earlier version, whose cases guided its changes. It ran at its own doses, on flat faces, and is fitted to no case, but wasn't built blind to any. Growth counted, self-limited or not, at any temperature that the paper tried, unless one foreign solid stayed favoured. The figures are rev-vdW-DF2's. Its new cases are too few for a pass. Of 6 processes that grew the metal, it grew it in 3, but all of those are just old cases with one more dose. In 6 that grew an oxide or a nitride, it grew no metal, but nothing else either. For 7 precursors, its temperatures of decomposition were a mean 219 K from the published ones (42% of the absolute temperature; +162 K with its sign), or 120 K (23%; +40 K) if their carbon can become graphite, against 85 K for guessing their median. Many of the published ones are only upper bounds, and one is disputed. On the old cases, which are no test of the changes, it grew the metal in 19 of the 24 that did (RPBE in 4, and rev-vdW-DF2 in 2 if every adsorbate crowds every other), and wrongly in 3 of the 11 that didn't. It was off by 78 K (16%; +58 K) in 18 lowest reported temperatures of growth, against 47 K for guessing, and by 267 K (50%; +255 K) in 8 of decomposition, or 126 K (24%; +37 K) with graphite, against 86 K. Temperatures outside 50 to 650 °C count as those ends, and without graphite 9 of the 15 precursors didn't decompose below 650 °C. Most of the processes that grew the metal burn the ligands of Ru, Rh or Ir, and none confirms the model's growth from a chloride, or of a silicide or an aluminide.", "The model also missed our pass mark on published processes for Co, Cu, Ni, Pt, W and four nitrides, with no silicide or aluminide among them. They were listed beforehand, but the model was then changed after runs on closely related cycles, and a few weren't calculated. In rev-vdW-DF2 it grew the metal in 13 of 15 that did (7 if every adsorbate crowds every other, and 4 in RPBE), though two of those were only a Cu precursor's own decomposition. The count stayed at 13 until more of nitrogen's steps were added, which made it 14, but that came after these results had been seen, so the gain is no test. It grew the metal in just 2 of 12 more that had been set aside as poorer tests. It grew a conducting nitride in 2 of 10 that did, and only from 450 °C. Of 28 that gave an oxide, another nitride or nothing, it wrongly grew the conductor in 11 (4 with that crowding), and nothing in 14. With O₂ or O₃ as the only co-reactant, all 12 processes of Co, Cu, Ni and W really gave oxides, but it gave the metal in 7. It was off by a mean 122 K (23% of the absolute temperature; +89 K with its sign) in 11 lowest reported temperatures of growth, most of all on the nitrides, against 79 K for guessing their median. In 11 temperatures of decomposition, many only bounds and none on Cu or Ni, it was off by 264 K (51%; +264 K), or 135 K (26%; +84 K) with graphite, against 66 K. Those figures count as 650 °C the 2 that didn't grow below that, and the 7 that didn't decompose (1 with graphite).", "Against the tabulated enthalpies of 26 whole reactions of 12 precursors (halides, carbonyls and RuO₄), for each molecule of precursor, the mean absolute error was 1.57 eV (47% of the mean size) in rev-vdW-DF2, 1.59 (47%) in r²SCAN+rVV10, 1.94 (57%) in optB88-vdW and 1.76 (52%) in RPBE. Every one was too far uphill in every method, so the methods' spread doesn't show this error. VASP repeated three of them in all but RPBE, and was a further 0.05 to 0.36 eV uphill (2% to 13% of the error). In rev-vdW-DF2, 93 differences between them of over 0.3 eV (5.1 on average) were 15% off, and 95% had the right sign. So rev-vdW-DF2 missed our pass mark (0.5 eV and 15%). For 3 that burn two precursors' ligands, the mean absolute error was 5.53 eV (8.9% of the mean size) in rev-vdW-DF2, 4.46 (7.1%) in r²SCAN+rVV10, 5.67 (9.1%) in optB88-vdW and 4.88 (7.8%) in RPBE. So rev-vdW-DF2 missed our pass mark (the same).", "Against 15 barriers of small molecules on Ru, Rh, Ir and NiAl, derived from measurements (three are those of functionals that match molecular beams, one of them RPBE), the mean absolute error was 0.41 eV (46% of the mean size) in rev-vdW-DF2, 0.50 (55%) in r²SCAN+rVV10, 0.35 (39%) in optB88-vdW and 0.16 (18%) in RPBE. On average rev-vdW-DF2 put the 7 from the gas 0.56 eV (77%) too low, the 5 splittings on the surface 0.29 eV (31%) too low and the 3 recombinations 0.28 eV (22%) too high. In rev-vdW-DF2, 29 differences between them of over 0.2 eV (0.87 on average) were 58% off, and 86% had the right sign. So rev-vdW-DF2 missed our pass mark (0.2 eV and 25%, with differences under 50% off and 85% right in sign). RPBE met it. Trends between faces are barely tested. No measured case had a halogen, a precursor or a large ligand, or was on Mo or a silicide.", "Against 9 binding energies of H, O and small molecules on Ru, Rh and Ir, derived from measurements, the mean absolute error was 0.33 eV (29% of the mean size) in rev-vdW-DF2, 0.49 (43%) in r²SCAN+rVV10, 0.33 (29%) in optB88-vdW and 0.29 (25%) in RPBE. In rev-vdW-DF2, all of them were too strong. RPBE's error is mostly that of NH₃ and two alkanes, which it binds too weakly or not at all. In rev-vdW-DF2, 7 differences between them of over 0.2 eV (0.61 on average) were 25% off, and 100% had the right sign. So rev-vdW-DF2 missed our pass mark (0.2 eV and 25%, with differences under 50% off and 85% right in sign). Trends between faces are barely tested. No measured case had a halogen, a precursor or a large ligand, or was on Mo or a compound."], "this_network": {"fragments": 82, "steps": {"with a saddle": 138, "with no saddle on their lowest proposed path": 4, "with an estimated top": 9}, "layers": 17}, "how_steps_are_given": "Each functional's list is the reaction energy and the barrier (electronic, in eV), and log10 of the rate constant per second at 200, 300 and 400 °C. All are for the bare face, and count from reactants that lie apart, so crowding changes them. A rate is the constant times each reactant's coverage, and a landing's is for one site at its dose's pressure. The bonds and the prefactor are rev-vdW-DF2's, and the prefactor goes with the electronic barrier at 300 °C. The lists of fastest steps rank only scissions, chosen transfers and desorption, and not additions or most other reverse steps, which may be faster.", "cycle": {"simulation": "rev-vdW-DF2's at 350 °C", "outcome": "self-limited growth", "its last cycle's balance for each Co atom, to two figures, without traces but with side reactions, which an endless supply of gas can make huge": "Co(acac)3(g) + 21 N2O(g) → Co(s) + 12 CO2(g) + 0.19 HCN(g) + 2.3 CO(g) + 10 H2(g) + 21 N2(g) + 0.045 H2O(g)", "route": "One closed route along that cycle's net flows, for one unit of Co. Others run beside it, so its net reaction needn't be the balance.", "net": {"reaction": "Co(acac)3(g) + 24 N2O(g) → Co(s) + 15 CO2(g) + 21/2 H2(g) + 24 N2(g)", "electronic energy, and free energy at 200, 300 and 400 °C with each gas at 1 bar, in eV": {"rev-vdW-DF2": [-51.06, -70.42, -73.79, -77.23], "r²SCAN+rVV10": [-52.35, -71.71, -75.08, -78.52], "optB88-vdW": [-53.17, -72.53, -75.9, -79.34], "RPBE": [-54.99, -74.35, -77.72, -81.16]}, "agreement": "The functionals agree on the sign at 300 °C, where they differ by up to 3.93 eV, or 5% of its mean size.", "by_other_methods": {"about": "Enthalpy at 298 K, partly from measurement. The gases and the solid's free atoms are in each method, in Gaussians, with rev-vdW-DF2's vibrations. The atoms condense by their elements' measured enthalpies of sublimation (CRC Handbook, 2000), and a compound forms from its elements in rev-vdW-DF2. It has no spin–orbit coupling, whose lowering of a heavy atom would put deposition further downhill. No rate or simulation uses it. Against the tabulated enthalpies of 12 reductions of gaseous halides and oxides by H₂, the mean absolute error was 0.46 eV (20% of the mean size) in ωB97M-V, 0.55 (23%) in ωB97M(2) and 0.35 (15%) in CCSD(T). So ωB97M-V missed our pass mark (0.5 eV and 15%). On the 26 reactions by which the slabs' methods were checked, the mean absolute error was 0.72 eV (21% of the mean size) in ωB97M-V, 0.85 (25%) in ωB97M(2) and 0.32 (9.4%) in CCSD(T). On the 3 that burn ligands, the mean absolute error was 1.68 eV (2.7% of the mean size) in ωB97M-V, 1.68 (2.7%) in ωB97M(2) and 0.32 (2.1%) in CCSD(T) (on the 1 that gave a value). No scored case had Rh or Ir. The double hybrid ωB97M(2) can break down on Ni and Co complexes: it gives 4.0 eV for Ni(CO)4 → Ni + 4 CO, over twice CCSD(T)'s 1.9. No scored case had Co.", "enthalpy_at_25_°C_eV": {"ωB97M-V": -70.04, "ωB97M(2)": -68.8}}}, "doses": [{"dose": "Co(acac)3", "sum": "Co(acac)3(g) + 6 O* → Co(s) + 6 CO2(g) + 21/2 H2(g) + 9 C*", "steps": [{"step": "Co(acac)3(g) → Co(acac)3*", "rev-vdW-DF2": [-2.61, 0.0, 3.6, 3.6, 3.6], "r²SCAN+rVV10": [-3.41, 0.0, 3.6, 3.6, 3.6], "optB88-vdW": [-2.55, 0.0, 3.6, 3.6, 3.6], "RPBE": [1.96, 1.96, -24.6, -21.2, -18.7]}, {"step": "Co(acac)3* → Co(acac)2* + acac*", "note": "Its lowest proposed path only rose, with no saddle, so the barrier is a lower bound for that path.", "rev-vdW-DF2": [-0.54, 0.28, 9.9, 10.4, 10.7], "r²SCAN+rVV10": [-0.17, 0.4, 8.6, 9.3, 9.8], "optB88-vdW": [-0.4, 0.27, 10.0, 10.5, 10.8], "RPBE": [-0.06, 0.15, 11.2, 11.5, 11.7], "log10_prefactor": 12.8}, {"step": "Co(acac)2* → Co(CH3C(O)CHC(CH2)O)(acac)* + H*", "rev-vdW-DF2": [-0.37, 0.32, 10.5, 10.9, 11.2], "r²SCAN+rVV10": [-0.37, 0.38, 9.9, 10.4, 10.7], "optB88-vdW": [-0.29, 0.43, 9.4, 10.0, 10.4], "RPBE": [-0.11, 0.6, 7.6, 8.5, 9.1], "bonds_at_the_saddle": "C–H 1.46 Å", "log10_prefactor": 13.7}, {"step": "Co(CH3C(O)CHC(CH2)O)(acac)* → Co(acac)* + CH3C(O)CHC(CH2)O*", "note": "Its lowest proposed path only rose, with no saddle, so the barrier is a lower bound for that path.", "rev-vdW-DF2": [0.42, 0.75, 6.0, 7.2, 8.1], "r²SCAN+rVV10": [0.27, 0.29, 10.9, 11.3, 11.6], "optB88-vdW": [0.57, 0.84, 5.0, 6.5, 7.5], "RPBE": [0.26, 0.73, 6.1, 7.4, 8.2], "log10_prefactor": 13.8}, {"step": "Co(acac)* → Co(CH3C(O)CHC(CH2)O)* + H*", "rev-vdW-DF2": [-0.4, 0.44, 9.1, 9.8, 10.3], "r²SCAN+rVV10": [-0.47, 0.38, 9.8, 10.4, 10.8], "optB88-vdW": [-0.26, 0.45, 9.0, 9.7, 10.2], "RPBE": [-0.11, 0.32, 10.4, 10.9, 11.2], "bonds_at_the_saddle": "C–H 1.44 Å", "log10_prefactor": 13.7}, {"step": "Co(CH3C(O)CHC(CH2)O)* → Co* + CH3C(O)CHC(CH2)O*", "rev-vdW-DF2": [0.38, 0.68, 4.9, 6.2, 7.1], "r²SCAN+rVV10": [0.38, 0.38, 8.3, 9.0, 9.5], "optB88-vdW": [0.34, 0.62, 5.5, 6.7, 7.5], "RPBE": [0.35, 0.68, 4.8, 6.1, 7.0], "bonds_at_the_saddle": "Co–O 2.65 Å", "log10_prefactor": 12.1}, {"step": "acac* → CH3C(O)CHC(CH2)O* + H*", "rev-vdW-DF2": [-0.12, 0.85, 5.8, 7.1, 8.1], "r²SCAN+rVV10": [-0.06, 0.93, 4.9, 6.4, 7.5], "optB88-vdW": [0.0, 0.94, 4.8, 6.3, 7.4], "RPBE": [0.15, 1.02, 3.9, 5.6, 6.8], "bonds_at_the_saddle": "C–H 1.54 Å", "log10_prefactor": 14.6}, {"step": "CH3C(O)CHC(CH2)O* → CH2C(O)CHC(CH2)O* + H*", "times": "3", "rev-vdW-DF2": [-0.13, 0.78, 6.0, 7.2, 8.1], "r²SCAN+rVV10": [-0.29, 0.96, 4.1, 5.7, 6.8], "optB88-vdW": [-0.01, 0.84, 5.4, 6.7, 7.7], "RPBE": [0.14, 0.9, 4.7, 6.2, 7.2], "bonds_at_the_saddle": "C–H 1.51 Å", "log10_prefactor": 14.1}, {"step": "CH2C(O)CHC(CH2)O* → CH2C(O)CHC(CH)O* + H*", "times": "3", "rev-vdW-DF2": [0.21, 0.79, 6.2, 7.5, 8.4], "r²SCAN+rVV10": [0.13, 0.98, 4.2, 5.8, 7.0], "optB88-vdW": [0.27, 0.86, 5.5, 6.9, 7.8], "RPBE": [0.32, 0.91, 4.9, 6.4, 7.5], "bonds_at_the_saddle": "C–H 1.76 Å", "log10_prefactor": 14.5}, {"step": "CH2C(O)CHC(CH)O* → CH2C(O)CHC(C)O* + H*", "times": "3", "rev-vdW-DF2": [0.07, 0.61, 7.7, 8.7, 9.4], "r²SCAN+rVV10": [0.25, 0.79, 5.8, 7.1, 8.0], "optB88-vdW": [0.12, 0.66, 7.1, 8.2, 9.0], "RPBE": [0.15, 0.7, 6.7, 7.8, 8.7], "bonds_at_the_saddle": "C–H 1.65 Å", "log10_prefactor": 14.0}, {"step": "CH2C(O)CHC(C)O* → CC(O)CHCO* + CH2*", "times": "3", "rev-vdW-DF2": [0.73, 0.98, 3.9, 5.6, 6.8], "r²SCAN+rVV10": [1.36, 1.36, -0.2, 2.2, 3.9], "optB88-vdW": [0.77, 1.02, 3.5, 5.2, 6.5], "RPBE": [0.57, 1.0, 3.7, 5.4, 6.6], "bonds_at_the_saddle": "C–C 2.04 Å", "log10_prefactor": 14.2}, {"step": "CC(O)CHCO* → OCCHCO* + C*", "times": "3", "rev-vdW-DF2": [-0.1, 0.62, 6.8, 7.9, 8.6], "r²SCAN+rVV10": [0.21, 0.81, 4.8, 6.2, 7.2], "optB88-vdW": [-0.12, 0.62, 6.8, 7.9, 8.6], "RPBE": [0.04, 0.74, 5.5, 6.8, 7.7], "bonds_at_the_saddle": "C–C 1.92 Å", "log10_prefactor": 13.3}, {"step": "OCCHCO* → CHCO* + CO*", "times": "3", "rev-vdW-DF2": [-0.78, 0.45, 9.2, 10.0, 10.6], "r²SCAN+rVV10": [-0.72, 0.51, 8.6, 9.5, 10.1], "optB88-vdW": [-0.73, 0.47, 8.9, 9.8, 10.4], "RPBE": [-0.91, 0.27, 11.1, 11.5, 11.9], "bonds_at_the_saddle": "C–C 1.73 Å", "log10_prefactor": 13.9}, {"step": "CHCO* → CO* + CH*", "times": "3", "rev-vdW-DF2": [-0.47, 0.44, 8.9, 9.7, 10.2], "r²SCAN+rVV10": [-0.01, 0.66, 6.5, 7.7, 8.5], "optB88-vdW": [-0.53, 0.42, 9.1, 9.8, 10.3], "RPBE": [-0.51, 0.37, 9.6, 10.3, 10.7], "bonds_at_the_saddle": "C–C 1.76 Å", "log10_prefactor": 13.5}, {"step": "CO* + O* → CO2*", "times": "6", "rev-vdW-DF2": [1.2, 1.43, -2.2, 0.5, 2.4], "r²SCAN+rVV10": [1.07, 1.16, 0.7, 2.8, 4.4], "optB88-vdW": [1.15, 1.41, -2.0, 0.6, 2.5], "RPBE": [0.49, 1.3, -0.8, 1.6, 3.3], "bonds_at_the_saddle": "O–C 1.59 Å", "log10_prefactor": 13.0}, {"step": "CO2* → CO2(g)", "times": "6", "rev-vdW-DF2": [0.16, 0.16, 12.5, 12.6, 12.7], "r²SCAN+rVV10": [0.23, 0.23, 11.7, 12.0, 12.1], "optB88-vdW": [0.21, 0.21, 11.9, 12.1, 12.3], "RPBE": [-0.07, 0.0, 13.0, 13.1, 13.1], "log10_prefactor": 14.0}, {"step": "CH2* → CH* + H*", "times": "3", "rev-vdW-DF2": [-0.38, 0.19, 11.6, 11.9, 12.1], "r²SCAN+rVV10": [-0.24, 0.37, 9.7, 10.3, 10.7], "optB88-vdW": [-0.37, 0.22, 11.3, 11.6, 11.8], "RPBE": [-0.31, 0.25, 11.0, 11.4, 11.6], "bonds_at_the_saddle": "C–H 1.58 Å", "log10_prefactor": 13.5}, {"step": "CH* → C* + H*", "times": "6", "rev-vdW-DF2": [0.28, 1.03, 3.3, 5.1, 6.3], "r²SCAN+rVV10": [0.4, 1.22, 1.3, 3.4, 4.9], "optB88-vdW": [0.33, 1.09, 2.7, 4.5, 5.9], "RPBE": [0.44, 1.2, 1.6, 3.6, 5.1], "bonds_at_the_saddle": "C–H 1.66 Å", "log10_prefactor": 14.2}, {"step": "2 H* → H2*, with no saddle by assumption", "times": "21/2", "note": "Many starts of H2* fell apart as they relaxed on the learned potential PET-MAD, so the simulation lets it split and rejoin with no saddle, beside any path that has one. DFT didn't test that.", "reaction_energy_eV": {"rev-vdW-DF2": 0.81, "r²SCAN+rVV10": 0.94, "optB88-vdW": 0.78, "RPBE": 0.78}}, {"step": "H2* → H2(g)", "times": "21/2", "rev-vdW-DF2": [0.29, 0.29, 11.6, 12.0, 12.3], "r²SCAN+rVV10": [0.34, 0.34, 11.0, 11.6, 11.9], "optB88-vdW": [0.22, 0.22, 12.4, 12.7, 12.9], "RPBE": [0.02, 0.02, 13.0, 13.1, 13.1], "log10_prefactor": 14.6}, {"step": "Co* → Co(s)", "reaction_energy_eV": {"rev-vdW-DF2": -1.03, "r²SCAN+rVV10": -0.95, "optB88-vdW": -0.98, "RPBE": -0.94}}]}, {"dose": "N2O", "sum": "24 N2O(g) + 9 C* → 9 CO2(g) + 24 N2(g) + 6 O*", "steps": [{"step": "N2O(g) → N2O*", "times": "24", "rev-vdW-DF2": [-0.82, 0.0, 5.1, 5.0, 5.0], "r²SCAN+rVV10": [-0.93, 0.0, 5.1, 5.0, 5.0], "optB88-vdW": [-0.82, 0.0, 5.1, 5.0, 5.0], "RPBE": [0.28, 0.28, -1.3, -0.7, -0.3]}, {"step": "N2O* → N2* + O*", "times": "24", "rev-vdW-DF2": [-2.8, 0.04, 12.1, 12.2, 12.2], "r²SCAN+rVV10": [-2.91, 0.0, 12.9, 12.8, 12.8], "optB88-vdW": [-2.91, 0.04, 12.1, 12.2, 12.2], "RPBE": [-3.05, 0.06, 11.8, 12.0, 12.0], "bonds_at_the_saddle": "N–O 1.44 Å", "log10_prefactor": 12.5}, {"step": "N2* → N2(g)", "times": "24", "rev-vdW-DF2": [0.58, 0.58, 9.7, 10.6, 11.2], "r²SCAN+rVV10": [0.59, 0.59, 9.5, 10.5, 11.1], "optB88-vdW": [0.57, 0.57, 9.7, 10.6, 11.2], "RPBE": [0.12, 0.12, 13.0, 13.1, 13.1], "log10_prefactor": 15.7}, {"step": "C* + O* → CO*", "times": "9", "rev-vdW-DF2": [-0.54, 1.74, -5.0, -1.8, 0.5], "r²SCAN+rVV10": [-0.79, 1.6, -3.5, -0.6, 1.5], "optB88-vdW": [-0.55, 1.76, -5.2, -1.9, 0.4], "RPBE": [-0.97, 1.66, -4.1, -1.0, 1.1], "bonds_at_the_saddle": "C–O 1.80 Å", "log10_prefactor": 13.5}, {"step": "CO* + O* → CO2*", "times": "9", "values": "as above"}, {"step": "CO2* → CO2(g)", "times": "9", "values": "as above"}]}]}, "competing_reactions": {"fastest_steps_of_each_reactant_and_ligand": {"Co(acac)3*": [{"step": "Co(acac)3* → Co(CH3C(O)CHC(CH2)O)(acac)2* + H*, with no saddle by assumption", "note": "Many starts of Co(acac)3* fell apart as they relaxed on the learned potential PET-MAD, so the simulation lets it split and rejoin with no saddle, beside any path that has one. DFT didn't test that.", "reaction_energy_eV": {"rev-vdW-DF2": -0.24, "r²SCAN+rVV10": -0.44, "optB88-vdW": -0.18, "RPBE": -0.1}}, {"step": "Co(acac)3* → Co(acac)2* + acac*", "values": "as above"}, {"step": "Co(acac)3* → Co(CH3C(O)CHC(CH2)O)(acac)2* + H*", "rev-vdW-DF2": [-0.24, 0.61, 7.1, 8.0, 8.7], "r²SCAN+rVV10": [-0.44, 0.97, 3.2, 4.8, 6.0], "optB88-vdW": [-0.18, 0.68, 6.4, 7.5, 8.2], "RPBE": [-0.1, 0.85, 4.5, 5.9, 6.9], "bonds_at_the_saddle": "C–H 1.46 Å", "log10_prefactor": 13.4}, {"step": "Co(acac)3* → Co(acac)3(g)", "rev-vdW-DF2": [2.61, 2.61, -7.3, -2.3, 1.2], "r²SCAN+rVV10": [3.41, 3.41, -15.9, -9.4, -4.8], "optB88-vdW": [2.55, 2.55, -6.7, -1.8, 1.6], "RPBE": [-1.96, 0.0, 13.0, 13.1, 13.1], "log10_prefactor": 20.6}], "N2O*": [{"step": "N2O* → N2* + O*", "values": "as above"}, {"step": "N2O* → NO* + N*", "rev-vdW-DF2": [-1.77, 0.32, 9.4, 10.0, 10.4], "r²SCAN+rVV10": [-1.06, 0.68, 5.6, 6.8, 7.7], "optB88-vdW": [-1.74, 0.32, 9.4, 10.0, 10.4], "RPBE": [-1.63, 0.38, 8.7, 9.4, 9.9], "bonds_at_the_saddle": "N–N 1.75 Å", "log10_prefactor": 12.8}, {"step": "N2O* → N2O(g)", "rev-vdW-DF2": [0.82, 0.82, 7.7, 9.2, 10.2], "r²SCAN+rVV10": [0.93, 0.93, 6.4, 8.2, 9.3], "optB88-vdW": [0.82, 0.82, 7.7, 9.2, 10.2], "RPBE": [-0.28, 0.0, 13.0, 13.1, 13.1], "log10_prefactor": 16.4}], "acac*": [{"step": "acac* → CH3C(O)CHC(CH2)O* + H*", "values": "as above"}, {"step": "acac* + O* → CH3C(O)CHC(CH2)O* + OH*", "rev-vdW-DF2": [0.19, 1.08, 3.0, 4.8, 6.1], "r²SCAN+rVV10": [0.07, 1.05, 3.3, 5.0, 6.2], "optB88-vdW": [0.29, 1.1, 2.8, 4.6, 5.9], "RPBE": [0.4, 1.11, 2.6, 4.5, 5.8], "bonds_at_the_saddle": "C–H 1.50 Å, H–O 1.15 Å", "log10_prefactor": 14.3}]}, "the_precursor_alone": {"about": "One dose and purge of the precursor on the clean face at 400 °C, in rev-vdW-DF2's simulation.", "gases_given_off_less_taken_up_per_nm2": {"H2(g)": 14, "CO(g)": 7.7, "Co(acac)3(g)": -1.3, "CO2(g)": 0.089}, "left_on_each_nm2": {"C*": 12, "C2*": 0.11}, "one_of_its_routes": "Co(acac)3(g) → Co(s) + 6 CO(g) + 21/2 H2(g) + 9 C*", "steps": [{"step": "Co(acac)3(g) → Co(acac)3*", "values": "as above"}, {"step": "Co(acac)3* → Co(acac)2* + acac*", "values": "as above"}, {"step": "Co(acac)2* → Co(CH3C(O)CHC(CH2)O)(acac)* + H*", "values": "as above"}, {"step": "Co(CH3C(O)CHC(CH2)O)(acac)* → Co(acac)* + CH3C(O)CHC(CH2)O*", "values": "as above"}, {"step": "Co(acac)* → Co(CH3C(O)CHC(CH2)O)* + H*", "values": "as above"}, {"step": "Co(CH3C(O)CHC(CH2)O)* → Co* + CH3C(O)CHC(CH2)O*", "values": "as above"}, {"step": "acac* → CH3C(O)CHC(CH2)O* + H*", "values": "as above"}, {"step": "CH3C(O)CHC(CH2)O* → CH2C(O)CHC(CH2)O* + H*", "times": "3", "values": "as above"}, {"step": "CH2C(O)CHC(CH2)O* → CH2C(O)CHC(CH)O* + H*", "times": "3", "values": "as above"}, {"step": "CH2C(O)CHC(CH)O* → CH2C(O)CHC(C)O* + H*", "times": "3", "values": "as above"}, {"step": "CH2C(O)CHC(C)O* → CC(O)CHCO* + CH2*", "times": "3", "values": "as above"}, {"step": "CC(O)CHCO* → OCCHCO* + C*", "times": "3", "values": "as above"}, {"step": "OCCHCO* → CHCO* + CO*", "times": "3", "values": "as above"}, {"step": "CHCO* → CO* + CH*", "times": "3", "values": "as above"}, {"step": "CO* → CO(g)", "times": "6", "rev-vdW-DF2": [1.79, 1.79, -2.8, 0.4, 2.6], "r²SCAN+rVV10": [1.69, 1.69, -1.8, 1.2, 3.3], "optB88-vdW": [1.71, 1.71, -2.0, 1.0, 3.2], "RPBE": [1.22, 1.22, 3.2, 5.3, 6.8], "log10_prefactor": 16.1}, {"step": "CH2* → CH* + H*", "times": "3", "values": "as above"}, {"step": "CH* → C* + H*", "times": "6", "values": "as above"}, {"step": "2 H* → H2*, with no saddle by assumption", "times": "21/2", "values": "as above"}, {"step": "H2* → H2(g)", "times": "21/2", "values": "as above"}, {"step": "Co* → Co(s)", "values": "as above"}]}, "by_thermodynamics": {"about": "Each reactant's most favourable overall reaction by itself or with the film, whatever its rate, among the calculated solids and this network's gases, by rev-vdW-DF2's free energy at 300 °C.", "Co(acac)3": {"reaction": "Co(acac)3(g) → Co(s) + 27/4 C(s) + 3 CO2(g) + 21/4 CH4(g)", "electronic energy, and free energy at 200, 300 and 400 °C with each gas at 1 bar, in eV": {"rev-vdW-DF2": [-3.37, -8.51, -9.47, -10.42], "r²SCAN+rVV10": [-2.88, -8.03, -8.99, -9.93], "optB88-vdW": [-3.19, -8.34, -9.3, -10.24], "RPBE": [-4.44, -9.58, -10.55, -11.49]}, "agreement": "The functionals agree on the sign at 300 °C, where they differ by up to 1.56 eV, or 16% of its mean size."}, "N2O": {"reaction": "3/4 Co(s) + N2O(g) → 1/4 Co3O4(s) + N2(g)", "electronic energy, and free energy at 200, 300 and 400 °C with each gas at 1 bar, in eV": {"rev-vdW-DF2": [-2.32, -2.25, -2.23, -2.21], "r²SCAN+rVV10": [-2.92, -2.85, -2.83, -2.81], "optB88-vdW": [-2.59, -2.52, -2.5, -2.48], "RPBE": [-1.91, -1.84, -1.82, -1.8]}, "agreement": "The functionals agree on the sign at 300 °C, where they differ by up to 1.01 eV, or 43% of its mean size."}}, "decomposition_in_the_gas": {"method": "Single points in Gaussian bases in our DFT code, on PBE0-D3(BJ) structures, for the single steps that a search with the learned potential OrbMol-v2 found likeliest. Saddles have transition-state theory's rates, and bonds that break without one a ceiling, from rejoining at every collision. The rates are for 10 Pa of the vapour in 100 Pa of N2, and are forward ones alone, so less is lost where the products rejoin. Surfaces, chains and routes of several steps aren't counted, and can be far faster. Against 5 measured rates of silanes' and aluminium alkyls' eliminations at high pressure, the rates were off by a mean factor of 18.1 in ωB97M-V, 19.8 in PBE0-D3(BJ) and 86.0 in r²SCAN-D4. As free-energy barriers, in ωB97M-V, 8 differences between them of over 0.2 eV (0.68 on average) were 29% off, and 100% had the right sign. So ωB97M-V missed our pass mark (tenfold, with differences under 50% off and 85% right in sign). No transition metal's rate was checked, nor the slowing at low pressure. These rates aren't in the simulation.", "Co(acac)3": {"fastest_at_400_°C": "Co(acac)3 → Co(acac)2 + acac", "doubts": ["Some of these results are doubtful; see the notes after them."], "log10 of a ceiling on the calculated channels' forward rate per second at 200, 300 and 400 °C": {"ωB97M-V": [3.7, 6.5, 6.8], "PBE0-D3(BJ)": [6.1, 6.8, 6.8], "r²SCAN-D4": [-4.1, 0.7, 4.1], "ωB97M(2)": [-4.9, 0.1, 3.5]}, "notes_on_the_results": {"doubts": ["The fastest channel, Co(acac)3 → Co(acac)2 + acac, needs a change of spin, so its real rate may be lower by many powers of ten."]}}, "N2O": {"fastest_at_400_°C": "N2O → N2 + O", "doubts": ["Some of these results are doubtful; see the notes after them."], "log10 of a ceiling on the calculated channels' forward rate per second at 200, 300 and 400 °C": {"ωB97M-V": [-8.2, -5.2, -3.2], "PBE0-D3(BJ)": [-12.3, -8.5, -5.9], "r²SCAN-D4": [-14.2, -10.2, -7.3], "ωB97M(2)": [-8.5, -5.5, -3.4], "CCSD(T)": [-7.4, -4.6, -2.6]}, "notes_on_the_results": {"doubts": ["The fastest channel, N2O → N2 + O, needs a change of spin, so its real rate may be lower by many powers of ten."]}}}}, "simulated_growth": {"about": "Simulated every 25 °C. Growth is the metal's atoms a nm² in the last cycle, and counts from 0.15. It's unlimited, as in chemical vapour deposition, if it's over 30 or if a dose of the precursor by itself still deposits over a quarter as much after 200 to 1,900 s of it, on the shared steps, which lack any traps or routes that this cycle's add. That deposit may then still be changing, by tenfold or more. What one reactant deposits otherwise is named at about that share, and etching is a net loss of the metal. Such rates assume an endless supply of gas. Self-limited growth needn't be saturated, since the cycle may clear the residues that stop a reactant by itself. A window is where growth is self-limited, the metal's share of the deposit is within 9 at.% of the film's, the precursor doesn't go on depositing with its residues, and no foreign solid is named. One is named only if it's favoured at the end of every dose (in unlimited growth, of the precursor's), among the elements and the incomplete set of compounds, nearly all binary, that were calculated. The face also has to hold over one atom a nm² of each of its foreign elements, even if only in whole ligands, so a solid may be favoured within a window too. Of several, the one that gains most for each of its atoms is named, though another may be more stable. All four functionals put every checked deposition from a halide, a carbonyl or RuO4 too far uphill, by about half of its enthalpy's mean size, so a lack of growth, or etching, may be false even where they agree.", "doubt": "With no Hubbard U, rev-vdW-DF2 forms CoO from its elements with a static energy of -1.58 eV, 32% less in size than r²SCAN+rVV10's -2.33, so it may miss an oxide. As the precursor lands, a ligand already lets go of much of its hold on the metal, so its binding includes that, and its first barriers aren't those of the whole molecule. Whether a search finds such a form is partly chance, and can make similar precursors' binding differ by over 2 eV. The precursor's carbon has no sink in the model's main runs, so any that stays shuts the face, and limits the growth by assumption. A lack of deposition by the precursor alone, or a window's upper end, is therefore no sign that it's stable. In the other limit, if its carbon can also become graphite with no barrier, which may be too easy, the precursor alone first goes on depositing at 175 °C in rev-vdW-DF2. Only bare C atoms and chains become graphite, so any other fragments can jam the face, and delay that by over 100 K. Near or below the simulated amounts of C*, DFT's layers rebuild the face or react, so their saturation is unsure, and a real face may go on reacting. Whether rev-vdW-DF2 has a window rests on which adsorbates are assumed to crowd each other.", "rev-vdW-DF2": {"outcomes": {"50 to 200 °C": "no growth of Co, with solid C favoured", "225 to 250 °C": "self-limited growth, with solid C favoured", "275 to 650 °C": "self-limited growth"}, "°C": [100, 150, 200, 250, 300, 350, 400], "Co in a cycle": [0, 0, 0, 1.0, 1.5, 1.4, 1.5], "Co from the precursor alone, with no sink for its carbon": [0, 0.0053, 0, 0, 0, 0, 0], "Co from the precursor alone, if its residues can form solids, and its carbon graphite, with no barrier": [0, 0.031, 1.4, 28, 280, 1900, 8900], "C left in broken ligands by its first dose": [12, 11, 11, 14, 13, 12, 12], "at_200_°C_where_the_cycles_give_no_growth": {"left_on_each_nm2": {"O*": 11, "CoO(acac)*": 2.6}, "most_limiting_step": "The face is still slowly filling with C and O, of which the doses remove less than they bring."}}, "r²SCAN+rVV10": {"outcomes": {"50 to 150 °C": "no growth of Co, with solid C favoured", "175 to 250 °C": "self-limited growth, with solid C favoured", "275 to 650 °C": "self-limited growth"}, "°C": [100, 150, 200, 250, 300, 350, 400], "Co in a cycle": [0, 0.03, 0.63, 1.1, 1.2, 1.2, 1.2], "Co from the precursor alone, with no sink for its carbon": [0.014, 0.0075, 0, 0, 0, 0, 0], "Co from the precursor alone, if its residues can form solids, and its carbon graphite, with no barrier": [0.014, 0.025, 0.29, 2.1, 17, 21, 8.3], "C left in broken ligands by its first dose": [5.4, 10, 12, 12, 11, 10, 9.0], "at_150_°C_where_the_cycles_give_no_growth": {"left_on_each_nm2": {"O*": 7.1, "C*": 5.6, "CH3C(CH)O*": 1.9, "C2*": 0.11}, "most_limiting_step": "CH3C(C)O* → CH3CO* + C*, in the dose and purge of N2O. Its barrier on the bare face is 1.06 eV. Made ten times faster both ways, it raises the growth a few cycles later from 0.029 to 0.06, the most of 44 tried that pile up no residue. Over the last 20 of 200 more cycles the mean growth is 0.045 with that haste, and 0.026 without."}}, "optB88-vdW": {"outcomes": {"50 to 175 °C": "no growth of Co, with solid C favoured", "200 °C": "no growth of Co, with solid Co3O4 favoured", "225 to 250 °C": "self-limited growth, with solid C favoured", "275 to 650 °C": "self-limited growth"}, "°C": [100, 150, 200, 250, 300, 350, 400], "Co in a cycle": [0, 0, 0, 1.1, 1.3, 1.4, 1.5], "Co from the precursor alone, with no sink for its carbon": [0, 0, 0, 0, 0, 0, 0], "Co from the precursor alone, if its residues can form solids, and its carbon graphite, with no barrier": [0.0068, 0.15, 5.7, 88, 420, 65, 2.2], "C left in broken ligands by its first dose": [11, 11, 12, 12, 11, 10, 12], "at_200_°C_where_the_cycles_give_no_growth": {"left_on_each_nm2": {"O*": 12, "CoO(acac)*": 2.6}, "most_limiting_step": "The face is still slowly filling with C and O, of which the doses remove less than they bring."}}, "RPBE": {"outcomes": {"50 to 650 °C": "no growth of Co"}, "°C": [100, 150, 200, 250, 300, 350, 400], "Co in a cycle": [0, 0, 0, 0, 0, 0, 0], "Co from the precursor alone, with no sink for its carbon": [0, 0, 0, 0, 0, 0, 0], "Co from the precursor alone, if its residues can form solids, and its carbon graphite, with no barrier": [0, 0, 0, 0, 0, 0, 0], "C left in broken ligands by its first dose": [0, 0, 0, 0, 0, 0, 0], "at_400_°C_where_the_cycles_give_no_growth": {"left_on_each_nm2": {"O*": 5.6}}}, "rev-vdW-DF2, if every adsorbate crowds every other": {"50 to 175 °C": "no growth of Co, with solid C favoured", "200 to 650 °C": "no growth of Co, with solid Co3O4 favoured"}}, "one_simulated_cycle": {"about": "Cycle 4 of rev-vdW-DF2's simulation at 350 °C, on each nm². Only the largest amounts are given.", "doses": [{"dose": "Co(acac)3", "gases_given_off_less_taken_up": {"H2(g)": 15, "CO2(g)": 5.9, "CO(g)": 3.2, "Co(acac)3(g)": -1.4, "HCN(g)": 0.28, "H2O(g)": 0.065}, "left_after_its_purge": {"C*": 12, "O*": 4.5, "C2*": 0.078}}, {"dose": "N2O", "gases_given_off_less_taken_up": {"N2O(g)": -31, "N2(g)": 31, "CO2(g)": 12, "CO(g)": 0.12, "NO(g)": 0.014}, "left_after_its_purge": {"O*": 11, "CN*": 0.28}}]}, "simulated_window_up_to_400_°C": {"rev-vdW-DF2": "275 to 400 °C", "r²SCAN+rVV10": "275 to 400 °C", "optB88-vdW": "275 to 400 °C", "RPBE": "none", "agreement": "The functionals disagree on whether there is one.", "rev-vdW-DF2, if every adsorbate crowds every other": "none", "what the precursor's own deposition leaves of each window if its carbon can also become graphite with no barrier": {"rev-vdW-DF2": "none", "r²SCAN+rVV10": "none", "optB88-vdW": "none"}, "caveat": "Within rev-vdW-DF2's window, a long dose of the precursor by itself favours solid C. It might go on decomposing on that solid, which the model can't show, so a real window may end far lower.", "solids_within_a_cycle": "At 350 °C rev-vdW-DF2 favours solid C after Co(acac)3, by 0.75 eV an atom; and Co3O4 after N2O, by 0.19 eV an atom. The model keeps such atoms on top, for another dose to remove, so a real film may be less pure, or that solid.", "self-limited growth, without the window's other conditions": {"rev-vdW-DF2": "225 to 400 °C", "r²SCAN+rVV10": "175 to 400 °C", "optB88-vdW": "225 to 400 °C", "RPBE": "none"}}}